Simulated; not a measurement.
{"formula": "K2NaCo2F7", "space_group": "C2", "property": "relaxed structure and formation energy", "method": {"name": "r²SCAN+U (U = 2.3 eV on Co)", "program": "dft", "known_error": "On oxides and halides with a U in our tests, it missed measured formation enthalpies by 0.03 eV per atom and volumes by 1% on average. Its competing phases and elements may have used any of our builds. Put on one zero, their energies agreed within 0.13 meV per atom in nine of ten, but about one magnetic run in fifty ended in another state."}, "notes": ["A learned potential took the relaxation's first steps, and DFT finished it. No distortion of lower symmetry was looked for, except any that an order of spins or orbitals brings, so the crystal may be unstable against one.", "The hull is built from a list of measured and predicted phases of these elements, in the same method. Most of those were relaxed by a learned potential and then loosely by DFT, which in a few left the potential's cell as it was.", "The energies of the metals with a U, and of O₂, F₂ and Cl₂, each have a shift that is fitted to measured formation enthalpies.", "In our tests on fluorides of Cr and Co, the method favoured the metal's higher valence by about 0.2 eV per metal atom, which bears on the energy above the hull.", "A label such as F1 counts that element's sites, in the structure's order.", "The crystal's structure is within 0.1 Å of space group Imm2.", "The formation energy is relative to bcc K, bcc Na, Co's fitted energy and F₂'s fitted energy.", "Our list of phases has no other structure of this formula, so none was compared.", "Its gap is called direct or indirect in the zone of the magnetic cell, which is twice as large as the crystal's primitive cell and folds its bands.", "In our tests on five chlorides and bromides, the gap in r²SCAN with a U was up to 1.5 eV too narrow. We have tested no fluoride, whose gap may be several eV too narrow.", "r²SCAN+U can choose the wrong magnetic order, or give one to a crystal that really has none.", "With a U, an order of the d orbitals can distort a crystal far more than it really does."], "caution": "Some of these results are doubtful; see the notes after them.", "values": {"formation_energy_eV_per_atom": -2.686, "energy_above_hull_meV_per_atom": 52, "band_gap_eV": 3.91, "gap_is_direct": true, "least_direct_gap_eV": 3.91, "density_g_per_cm3": 3.4, "volume_Å3_per_atom": 14.33, "magnetic_order": "antiferromagnetic", "kind_of_order_is_decided_in_this_method": true, "net_moment_μB_per_formula_unit": 0.0, "dimensions_of_bonding": 3, "is_polar": true, "nearest_neighbours_Å": {"Co–F": 2.02, "Na–F": 2.42, "K–F": 2.61}, "neighbours": {"K": "9 F at 2.61 to 2.91 Å", "Na": "8 F (4 at 2.42, 2 at 2.85 and 2 at 2.89 Å) [2 more F at 3.25 Å]", "Co": "6 F (4 at 2.02, 1 at 2.03 and 1 at 2.04 Å) [CoF₆ octahedron, angles 84 to 93°]", "F1": "2 Co at 2.02 Å (171° apart) and 2 Na at 2.42 Å", "F2": "2 Co at 2.02 and 2.03 Å (175° apart), 1 Na at 2.42 Å and 2 K at 2.78 and 2.80 Å", "F3": "2 Co at 2.02 and 2.04 Å (177° apart), 2 K at 2.76 and 2.78 Å and 2 Na at 2.85 and 2.89 Å", "F4": "1 Co at 2.02 Å and 5 K at 2.61 to 2.91 Å"}, "shortest_distances_of_other_pairs_Å": {"Na–Co": 3.2, "K–Co": 3.38, "K–Na": 3.89, "K–K": 3.99}, "lowest_mixture_of_other_formulas": [{"formula": "KCoF3", "space_group": "Pm-3m", "share_of_atoms": 0.833, "formation_energy_eV_per_atom": -2.694, "structure_is_from": "the Materials Project"}, {"formula": "NaF", "space_group": "Fm-3m", "share_of_atoms": 0.167, "formation_energy_eV_per_atom": -2.962, "structure_is_from": "the Materials Project"}], "energy_above_that_mixture_meV_per_atom": 52}, "structure": {"cell": {"a": 21.363, "b": 4.051, "c": 4.044, "beta": 100.68}, "sites": [["K", "4c", 0.1835, 0, 0.1832], ["Na", "2a", 0, 0.8604, 0], ["Co", "4c", 0.0959, 0.4924, 0.6], ["F", "2b", 0, 0.5314, 0.5], ["F", "4c", 0.0924, 0.5035, 0.0962], ["F", "4c", 0.0933, 0.9948, 0.599], ["F", "4c", 0.1923, 0.4888, 0.6955]], "relaxed_in": "r²SCAN+U (U = 2.3 eV on Co)", "before_relaxation": {"source": "a calculated one from the Alexandria database", "space_group": "I4/mmm", "cell": {"a": 4.094, "c": 21.248}, "sites": [["K", "4e", 0, 0, 0.1837], ["Na", "2a", 0, 0, 0], ["Co", "4e", 0, 0, 0.4047], ["F", "2b", 0, 0, 0.5], ["F", "4e", 0, 0, 0.3083], ["F", "8g", 0, 0.5, 0.0918]]}}, "notes_on_the_results": {"notes": ["The crystal's relaxation began in space group I4/mmm with 12 atoms in the primitive cell, and didn't keep that symmetry.", "Through its 8 F, Na shares faces with 2 Na and 4 Co, and corners with 4 Co. Through its 6 F, Co shares faces with 2 Na, and corners with 2 Na and 5 Co (Co–F–Co 171 to 177°). That count leaves out K.", "Occupations of the d shells' natural orbitals, out of 1 for each spin, with U = 2.3 eV on Co: Co, majority 1.00 × 3, 0.99 × 2 and minority 1.00 × 2, 0.10, 0.09, 0.03.", "The electrons with a U may settle in several states, and this is the lowest that a search found in this cell. The orbitals with a U have less symmetry than the starting structure, and the atoms were free to follow."]}, "run_times": {"relaxation_and_ground_state": ["The learned potential PET-OMat, first guess at the structure, which DFT may not use (12 atoms): 9 s on 4 vCPUs (AMD EPYC).", "r²SCAN+U single point (12 atoms, 64 k-points, spin-polarised): 44 s on 4 vCPUs (Intel Xeon).", "r²SCAN+U search for the lowest filling of the orbitals, 3 runs (spin-polarised, light settings): from 91 s (24 atoms, 9 k-points) to 8.1 min (12 atoms, 20 k-points) on 4 vCPUs (Intel Xeon), summing to 14 min.", "r²SCAN+U single point, 18 runs: from 12 s (12 atoms, 35 k-points, light settings) to 61 s (12 atoms, 60 k-points, spin-polarised) on 4 vCPUs (Intel Xeon), summing to 11 min.", "r²SCAN+U single point, 6 runs (24 atoms, spin-polarised, light settings): from 13 s to 27 s (both of those: 30 k-points) on 16 vCPUs (Intel Xeon), summing to 1.8 min.", "r²SCAN+U relaxation (12 atoms, 64 k-points, spin-polarised, 8 steps): 1.7 min on 4 vCPUs (Intel Xeon).", "r²SCAN+U relaxation, 4 runs (spin-polarised): from 19 s (12 atoms, 60 k-points, 4 steps) to 3.0 min (24 atoms, 120 k-points, 4 steps) on 16 vCPUs (Intel Xeon), summing to 4.4 min.", "r²SCAN+U single point with band energies, 2 runs (24 atoms, 120 k-points, spin-polarised): 2.3 min (bands at 67 k-points) and 3.1 min (bands at 125 k-points) on 16 vCPUs (Intel Xeon).", "Together these used 5.0 vCPU-hours."]}}